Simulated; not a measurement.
{"formula": "LaMg2Ga2", "space_group": "P4/mmm", "property": "optical response and colour of a metal", "method": {"name": "r²SCAN", "program": "dft", "known_error": "In our tests on 21 metals, its reflectance near 633 nm missed the measured one by 4 percentage points in the median, but by 19 to 28 in copper, TiN and AuAl₂, and in an earlier test by 38 in VN."}, "notes": ["The spectrum is that of independent particles, without local fields or spin–orbit coupling. The free electrons' damping isn't calculated, but taken as 0.1 eV. The transitions between bands are smeared by 0.1 eV, and their lifetimes, which would smooth peaks and dips, are left out.", "A reflectance is a flat surface's at normal incidence, and the colour is that of its mirror reflection in daylight. They and ε are means over polarisations. The film is free-standing and has that mean ε, and the sunlight is AM1.5G. The sphere is far smaller than the wavelength, and a value for a range is a mean over photon energy.", "r²SCAN misplaces the f levels of La, so the transitions from or to them are unreliable.", "The lowest plasmon is taken as the first energy at which ε₁ rises through zero with an ε₂ under 2, or under 5 if that zero is sharp. The strongest peak of energy loss can lie far higher. Over 8 eV ε₁ often grazes zero, so the plasmon can be many eV wide, and another zero could have counted. Its energy hasn't been tested against measurement."], "caution": "The crystal's structure or ground state is in some doubt; see the notes after the results.", "structure": {"cell": {"a": 4.395, "c": 5.971}, "sites": [["La", "1a", 0, 0, 0], ["Mg", "2e", 0, 0.5, 0.5], ["Ga", "2h", 0.5, 0.5, 0.2061]], "relaxed_in": "r²SCAN", "starting_structure": "a calculated one, made by putting other elements into a structure from the Materials Project or the Crystallography Open Database and relaxing it with the learned potential PET-OMat"}, "values": {"unscreened_plasma_energy_of_free_electrons_eV": 5.17, "least_unscreened_plasma_energy_over_polarisations_eV": 4.78, "polarisation_of_plasmon_and_onset": "along c", "lowest_plasmon_eV": 12.2, "interband_onset_eV": null, "reflectance_percent": {"450 nm": 53, "550 nm": 53, "633 nm": 63, "650 nm": 65}, "permittivity_at_633_nm": {"ε1": -8.7, "ε2": 14}, "interband_ε2": {"0.5 eV": 52, "0.75 eV": 34, "1 eV": 22, "1.25 eV": 34, "1.5 eV": 27, "2 eV": 13, "3 eV": 10, "5 eV": 7.2}, "plasmonic_quality_−ε1/ε2_at_633_nm": 0.64, "colour_CIELAB": {"L*": 79, "a*": 4, "b*": 2, "C*": 4}, "sunlight_absorbed_by_an_opaque_piece_percent": 37, "daylight_through_a_10_nm_film_percent": 31, "width_of_hyperbolic_range_eV": 0.0, "absorption_of_a_small_sphere_in_water_um2_per_um3": {"400 to 700 nm": 21, "700 to 1350 nm": 4.9}, "mean_interband_ε2_from_800_to_2500_nm": 32}, "ground_state": {"method": "r²SCAN", "program": "dft", "energy_above_hull_meV_per_atom": 37, "magnetic_order": "none"}, "notes_on_the_results": {"notes": ["The free electrons' plasma energy is 5.17 eV (4.8 across c and 5.9 along c). The plasmon is given for light polarised along c, where the crystal conducts best. With the transitions between bands, the lowest plasmon lies at 12.20 eV, where that polarisation's ε₁ rises through zero and ε₂, with the free electrons' part, is 0.25.", "Up to 8 eV, the mean ε₂ of the transitions between bands has local peaks of 53 at 0.5 eV and 35 at 1.3 eV. For light polarised along c, the ε₂ of the transitions between bands is already over 1 at 0.3 eV, the lowest energy that is looked at, so no onset is given. A clear window, in which it stays under 1 just above the plasmon, is looked for only where the plasmon lies under 5 eV.", "At 633 nm, depending on the polarisation, it reflects 62% across c and 65% along c, a contrast of 3 points.", "The absorption of a small sphere of it in water has no strong, clear peak between 0.5 and 5 eV, but rises to 74 μm² per μm³ by 5 eV. The sphere's plasmon needs ε₁ near −3.5 and a small ε₂.", "The remaining notes are on the crystal's structure and ground state.", "The crystal lies 37 meV per atom above another structure of this formula, one from OQMD in space group I4/mmm."]}, "run_times": {"this_property": ["r²SCAN single point with independent-particle optics (5 atoms, 490 k-points, 245-point k-mesh for the optics, 75 bands, k·p interpolation between the k-points): 39 s on 4 vCPUs (AMD EPYC)."]}}